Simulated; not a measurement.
{"series": "Knocking the modifier's own atom off bare TiN(100), along the normal (8 in the cell, or 11.2 per nm²)", "what_changes": "the modifier, and with it the site", "about": "These values are gathered from the members' own records, and the series may have further members that aren't given here. A pair of members is compared in the methods that have both. The methods disagree on it if two put it in opposite orders, each by more than any stated margin, and it's otherwise too close to tell if one is within that margin. Signs are counted likewise. A percentage is null where the mean size is within the margin. Agreement between methods doesn't show that they're right.", "quantities": [{"quantity": "the least kick that takes it off, in eV", "methods_and_checks": ["Molecular dynamics in r²SCAN in VASP, on few k-points, with each threshold found to within 3%. Where surfaces are compared, each has one site, chosen for its few bonds to the host, and beside a foreign atom if any is. It needn't be the easiest site. A group's atoms all get the same velocity, and the threshold for a recoil of just one of them could be quite different. A sample was searched again in other functionals. Three thresholds in r²SCAN were checked against electron-beam damage. A threshold's largest part is the energy to free an atom, which was checked by 24 elements' cohesive energies, without zero-point or spin–orbit terms. In r²SCAN those are a mean of 0.36 eV (6%) off, and the differences between elements 0.51 eV (25%), of which 94% have the right sign. The three thresholds meet the marks that were set beforehand, and those differences miss theirs, of 20%. Neither check has a surface of this sort, so it's unchecked."], "members": [{"member": "added Cl: Cl from atom 69, with 1 bond to Ti", "note": "Its own record lists doubts.", "r²SCAN": 3.3}, {"member": "added F: F from atom 48, with 1 bond to Ti", "r²SCAN": 6.28}, {"member": "added O: O from atom 69, with 2 bonds to Ti", "r²SCAN": 9.78}]}, {"quantity": "the frozen removal energy, in eV", "methods_and_checks": ["In VASP, on few k-points. The energy to take the kicked atoms far away with every atom frozen, theirs and the slab's, as single points on the r²SCAN structure. The slab and the free atoms are each neutral, and each the lowest that a few starting spins led to. The other methods start from r²SCAN's electronic states, and only rVV10 has long-range dispersion. Nothing relaxes, so it's more than a desorption energy. It can't be measured."], "members": [{"member": "added Cl: Cl from atom 69, with 1 bond to Ti", "note": "Its own record lists doubts.", "r²SCAN": 3.5, "r²SCAN+rVV10": 3.61, "PBEsol": 3.65, "RPBE": 3.11}, {"member": "added F: F from atom 48, with 1 bond to Ti", "r²SCAN": 5.57, "r²SCAN+rVV10": 5.68, "PBEsol": 5.83, "RPBE": 5.21}, {"member": "added O: O from atom 69, with 2 bonds to Ti", "r²SCAN": 8.61, "r²SCAN+rVV10": 8.69, "PBEsol": 8.96, "RPBE": 8.03}], "agreement": {"margin": 0.1, "all methods": {"on_each_member's_sign": {"agree": 3, "disagree": 0}, "on_each_pair's_order": {"agree": 3, "disagree": 0}}, "r²SCAN+rVV10 against r²SCAN": {"on_each_member's_sign": {"agree": 3, "disagree": 0}, "on_each_pair's_order": {"agree": 3, "disagree": 0}, "mean_difference": 0.1, "mean_absolute_difference_as_percent_of_the_mean_size": 1.7, "mean_absolute_difference_in_changes_between_members_as_percent_of_their_mean_size": 0.6}, "PBEsol against r²SCAN": {"on_each_member's_sign": {"agree": 3, "disagree": 0}, "on_each_pair's_order": {"agree": 3, "disagree": 0}, "mean_difference": 0.253, "mean_absolute_difference_as_percent_of_the_mean_size": 4.3, "mean_absolute_difference_in_changes_between_members_as_percent_of_their_mean_size": 3.9}, "RPBE against r²SCAN": {"on_each_member's_sign": {"agree": 3, "disagree": 0}, "on_each_pair's_order": {"agree": 3, "disagree": 0}, "mean_difference": -0.443, "mean_absolute_difference_as_percent_of_the_mean_size": 7.5, "mean_absolute_difference_in_changes_between_members_as_percent_of_their_mean_size": 4.3}}}]}